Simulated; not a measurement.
{"material": "Sn(100) on MgGa₂O₄(001) (spinel structure)", "family": "metal films on oxides and halides", "design": {"metal": "Sn(100)", "substrate": "MgGa2O4(001)"}, "interface": "Sn(100) on MgGa₂O₄(001) (spinel structure)", "metal_structure": "β-tin", "model": "A clean film on a clean face, at 0 K. It is strained to a common cell with at least six of its atoms to a layer, and never to a smaller one or a multiple of that, even where the two lattices match, so it usually meets the face at many different sites. The work of adhesion is the work to part them, or twice the metal's surface energy if that is less. The contact angle follows from it by the Young–Dupré equation.", "method": "r²SCAN+rVV10 with PAW, in the DFT code. The learned potential PET-MAD searched for the face's reconstruction and the film's placing, and DFT relaxed the lowest that it found, with the ceramic's lower half held and the film's outer layers rigid. There is no dipole correction. Each material's crystal, the ceramic's surface energy and the metal's were calculated once beforehand, and aren't among this design's timed runs. The crystals are from the DFT code, and a surface energy whose method isn't given above is from the DFT code.", "check_against_measurements": {"summary": "The work of adhesion was compared with published wetting, mostly read at second hand (Harding 1970, Ogino 1973, Li 1992, Gladkikh 2015, and others). Nearly all is of liquid drops, whose works were divided by 0.78, the median ratio of the liquids' measured tensions to the calculated surface energies. On 46 pairs, changes were 0.73 J/m² off, against 0.84 for predicting none, but changes of substrate alone were no better than predicting none, and Fe, Co and Ni on silica came out about 1 J/m² too low. So the least change is supported only for a change of metal. A single contact angle, fitted to all pairs, does better, at 0.60. Pairs that reacted in the laboratory were left out, though some are allowed here, such as Ti on MgO. The angle was not scored, and the height and the barrier are unchecked. Three pairs that were found later, on Y₂O₃ and BaTiO₃, were missed by 0.4 to 0.6 J/m², and leave those figures nearly as they are. Only 16 of the listed crystals were compared, so the rest are unchecked, as are films of Sb, Bi and compounds.", "properties": {"work of adhesion": {"bar": "missed, with an error in a change of 0.73 J/m² where at most 0.45 was allowed, and 73% of signs right where 80% were needed", "least_change_taken_as_resolved": "0.8 J/m²"}}, "failed": {"a work of adhesion's change between two substrates": "an error in a change of 0.68 J/m², against a bar of 0.45 and 0.60 for predicting no change"}}, "known_limit": "The work to part is the strained film's, while the metal's surface energy is the unstrained one. The contact angle, the cap on the work of adhesion and any interface energy therefore mix the two, and may be biased where the strain changes the film's area by over 5%, as it does in this cell. The size of that bias wasn't calculated.", "warnings": ["This face is polar, so half of its outermost plane was moved to the slab's other side. A real one may be compensated otherwise."], "work_of_adhesion_J_per_m2": 0.4, "work_to_part_J_per_m2": 0.4, "work_to_part_before_sides_relax_J_per_m2": 0.43, "work_to_part_by_PET_MAD_J_per_m2": 0.2, "given_back_as_sides_relax_J_per_m2": {"film": 0.02, "ceramic": 0.01}, "contact_angle_degrees": null, "metal_surface_energy_J_per_m2": 0.59, "ceramic_surface_energy_mean_of_both_faces_J_per_m2": 1.37, "first_layer_above_highest_ceramic_atom_angstrom": 3.25, "first_layer_to_nearest_ceramic_atom": {"Sn–Mg": {"least_angstrom": 4.06, "mean_angstrom": 4.31, "film_atoms": 8, "film_atoms_near_the_least": 5, "near_means_within_angstrom": 0.35}, "Sn–O": {"least_angstrom": 3.03, "mean_angstrom": 3.51, "film_atoms": 8, "film_atoms_near_the_least": 4, "near_means_within_angstrom": 0.35}, "Sn–Ga": {"least_angstrom": 3.34, "mean_angstrom": 4.14, "film_atoms": 8, "film_atoms_near_the_least": 2, "near_means_within_angstrom": 0.35}}, "in_the_top_angstrom_of_a_cell_of_the_bare_face": "8 O, 3 Mg and 4 Ga", "area_angstrom2": 69.2, "film_principal_strains": [0.0027, -0.0676], "angle_as_laid_between_film_shortest_in_plane_bond_and_face_shortest_repeat_degrees": 31.0, "k_mesh": [3, 3, 1], "electron_barrier_with_HSE06_edges_eV": 1.8, "ceramic_HSE06_gap_on_its_mesh_eV": 5.21, "barrier_range_over_the_middle_atoms_eV": 0.35, "barrier_definition": "The bulk's HSE06 conduction edge, lined up on the electrostatic potential at the slab's middle atoms, less the slab's r²SCAN+rVV10 Fermi level. The range is the span of those atoms' line-ups. That span is between single sites of a thin, relaxed slab, and isn't the mean's error. In 173 test designs the innermost atoms alone moved the mean by at most about 0.25 eV.", "structure_relaxed_by_PET_MAD": {"cell_angstrom": [[5.883, 5.883, 0.0], [-5.883, 5.883, 0.0], [0.0, 0.0, 29.489]], "elements": ["Mg", "O", "O", "O", "O", "Ga", "Ga", "Ga", "Ga", "O", "O", "O", "O", "Mg", "Mg", "O", "O", "O", "O", "Ga", "Ga", "Ga", "Ga", "O", "O", "O", "O", "Mg", "Mg", "O", "O", "O", "O", "Ga", "Ga", "Ga", "Ga", "O", "O", "O", "O", "Mg", "Mg", "O", "O", "O", "O", "Ga", "Ga", "Ga", "Ga", "O", "O", "O", "O", "Mg", "Sn", "Sn", "Sn", "Sn", "Sn", "Sn", "Sn", "Sn", "Sn", "Sn", "Sn", "Sn", "Sn", "Sn", "Sn", "Sn", "Sn", "Sn", "Sn", "Sn", "Sn", "Sn", "Sn", "Sn", "Sn", "Sn", "Sn", "Sn", "Sn", "Sn", "Sn", "Sn"], "positions_angstrom": [[-1.439, 1.466, 5.757], [0.004, 5.614, 5.52], [-0.006, 11.727, 5.5], [0.004, 2.979, 5.5], [-0.006, 9.092, 5.522], [-1.426, 10.294, 5.784], [-1.409, 4.402, 5.764], [1.422, 4.412, 5.784], [1.407, 10.305, 5.764], [3.06, 5.731, 5.735], [-3.066, 5.73, 5.709], [2.822, 3.096, 5.731], [-2.819, 3.093, 5.712], [1.44, 1.476, 5.753], [-0.002, 7.354, 6.497], [1.621, 4.428, 7.716], [-4.273, 4.397, 7.688], [4.261, 4.395, 7.716], [-1.611, 4.428, 7.688], [-2.91, 8.828, 7.816], [2.905, 8.835, 7.774], [-2.906, 5.873, 7.773], [2.908, 5.879, 7.814], [-1.558, 7.348, 7.798], [4.197, 7.361, 7.781], [-4.199, 7.348, 7.779], [1.556, 7.36, 7.799], [-0.0, 10.296, 8.787], [-0.0, 4.412, 8.787], [-2.939, 8.611, 9.81], [2.93, 8.733, 9.779], [-2.942, 5.976, 9.778], [2.931, 6.098, 9.811], [-4.421, 7.327, 9.728], [1.455, 7.384, 9.77], [-1.465, 7.322, 9.777], [-1.472, 1.502, 9.735], [-0.019, 2.79, 9.882], [0.027, 8.699, 9.926], [0.026, 0.139, 9.894], [-0.02, 6.024, 9.913], [2.939, 5.874, 11.834], [-2.926, 4.412, 11.008], [-1.343, 7.459, 11.868], [-1.34, 1.374, 11.846], [1.306, 1.573, 11.866], [1.306, 7.25, 11.889], [-0.004, 11.754, 11.813], [-0.015, 5.839, 11.836], [-0.023, 2.974, 11.813], [-0.011, 8.852, 11.838], [1.422, 4.409, 12.085], [1.253, 10.303, 12.149], [-1.389, 10.304, 12.063], [-1.229, 4.408, 12.062], [2.928, 2.954, 11.83], [-1.319, 10.324, 15.161], [-4.317, 10.319, 15.085], [-4.321, 16.202, 14.544], [-1.438, 16.207, 15.192], [-1.525, 13.267, 15.168], [-4.466, 13.27, 15.052], [1.417, 13.249, 15.06], [-7.408, 13.264, 15.155], [0.438, 13.26, 17.946], [-2.51, 13.266, 18.083], [-2.507, 7.392, 18.079], [-5.445, 13.268, 17.939], [-0.103, 10.322, 18.013], [-3.072, 10.329, 18.002], [-3.068, 16.211, 17.897], [-0.124, 16.206, 18.1], [-0.922, 10.328, 21.055], [-3.863, 10.328, 21.055], [-3.863, 16.212, 21.055], [-0.922, 16.212, 21.055], [-1.657, 13.27, 21.055], [-4.599, 13.27, 21.055], [1.284, 13.27, 21.055], [-7.54, 13.27, 21.055], [0.549, 13.27, 23.989], [-2.393, 13.27, 23.989], [-2.393, 7.387, 23.989], [-5.334, 13.27, 23.989], [-0.186, 10.329, 23.989], [-3.128, 10.329, 23.989], [-3.128, 16.212, 23.989], [-0.186, 16.212, 23.989]]}, "structure_relaxed_by_DFT": {"cell_angstrom": [[5.883, 5.883, 0.0], [-5.883, 5.883, 0.0], [0.0, 0.0, 29.489]], "elements": ["Mg", "O", "O", "O", "O", "Ga", "Ga", "Ga", "Ga", "O", "O", "O", "O", "Mg", "Mg", "O", "O", "O", "O", "Ga", "Ga", "Ga", "Ga", "O", "O", "O", "O", "Mg", "Mg", "O", "O", "O", "O", "Ga", "Ga", "Ga", "Ga", "O", "O", "O", "O", "Mg", "Mg", "O", "O", "O", "O", "Ga", "Ga", "Ga", "Ga", "O", "O", "O", "O", "Mg", "Sn", "Sn", "Sn", "Sn", "Sn", "Sn", "Sn", "Sn", "Sn", "Sn", "Sn", "Sn", "Sn", "Sn", "Sn", "Sn", "Sn", "Sn", "Sn", "Sn", "Sn", "Sn", "Sn", "Sn", "Sn", "Sn", "Sn", "Sn", "Sn", "Sn", "Sn", "Sn"], "positions_angstrom": [[-1.439, 1.466, 5.757], [0.004, 5.614, 5.52], [-0.006, 11.727, 5.5], [0.004, 2.979, 5.5], [-0.006, 9.092, 5.522], [-1.426, 10.294, 5.784], [-1.409, 4.402, 5.764], [1.422, 4.412, 5.784], [1.407, 10.305, 5.764], [3.06, 5.731, 5.735], [-3.066, 5.73, 5.709], [2.822, 3.096, 5.731], [-2.819, 3.093, 5.712], [1.44, 1.476, 5.753], [-0.002, 7.354, 6.497], [1.621, 4.428, 7.716], [-4.273, 4.397, 7.688], [4.261, 4.395, 7.716], [-1.611, 4.428, 7.688], [-2.91, 8.828, 7.816], [2.905, 8.835, 7.774], [-2.906, 5.873, 7.773], [2.908, 5.879, 7.814], [-1.558, 7.348, 7.798], [4.197, 7.361, 7.781], [-4.199, 7.348, 7.779], [1.556, 7.36, 7.799], [0.0, 10.296, 8.787], [0.0, 4.412, 8.787], [-2.934, 8.616, 9.782], [2.934, 8.74, 9.761], [-2.936, 5.968, 9.76], [2.936, 6.092, 9.781], [-4.419, 7.321, 9.747], [1.458, 7.389, 9.787], [-1.461, 7.318, 9.789], [-1.468, 1.503, 9.749], [-0.02, 2.796, 9.857], [0.013, 8.691, 9.888], [0.014, 0.145, 9.858], [-0.019, 6.017, 9.886], [2.946, 5.854, 11.8], [-2.942, 4.413, 11.04], [-1.328, 7.465, 11.838], [-1.327, 1.361, 11.816], [1.332, 1.582, 11.796], [1.335, 7.238, 11.819], [-0.002, 11.721, 11.791], [-0.006, 5.827, 11.815], [-0.014, 2.984, 11.792], [-0.01, 8.883, 11.816], [1.426, 4.408, 12.051], [1.216, 10.302, 12.036], [-1.43, 10.299, 12.056], [-1.222, 4.406, 12.038], [2.938, 2.969, 11.801], [-2.461, 10.313, 15.738], [-5.417, 10.313, 15.207], [-5.404, 16.199, 15.19], [-2.481, 16.196, 15.711], [-2.389, 13.258, 15.565], [-5.326, 13.26, 14.742], [0.557, 13.251, 14.739], [-8.273, 13.252, 15.566], [0.48, 13.255, 17.703], [-2.453, 13.252, 18.648], [-2.454, 7.369, 18.65], [-5.404, 13.249, 17.707], [0.341, 10.311, 18.367], [-2.603, 10.311, 18.663], [-2.602, 16.193, 18.647], [0.339, 16.194, 18.383], [-0.342, 10.312, 21.535], [-3.284, 10.312, 21.535], [-3.284, 16.195, 21.535], [-0.342, 16.195, 21.535], [-1.078, 13.254, 21.535], [-4.019, 13.254, 21.535], [1.864, 13.254, 21.535], [-6.961, 13.254, 21.535], [1.129, 13.254, 24.469], [-1.813, 13.254, 24.469], [-1.813, 7.37, 24.469], [-4.754, 13.254, 24.469], [0.393, 10.312, 24.469], [-2.548, 10.312, 24.469], [-2.548, 16.195, 24.469], [0.393, 16.195, 24.469]]}, "notes_on_the_results": {"why_null": "Values of contact_angle_degrees that aren't known to be sound are left out."}, "run_times": ["search of a film's placings with PET-MAD (88 atoms): 51 s on 16 vCPUs (Intel Xeon).", "r²SCAN+rVV10 relaxation of a slab, 5 runs (32 to 88 atoms): 45 to 409 s each on 16 vCPUs (AMD EPYC).", "r²SCAN+rVV10 relaxation of a joined cell (88 atoms): 244 s on 16 vCPUs (AMD EPYC).", "r²SCAN+rVV10 relaxation of a bare slab, 2 runs (56 atoms): 28 to 41 s each on 16 vCPUs (AMD EPYC).", "r²SCAN+rVV10 relaxation of a bare film in the DFT code, 2 runs (32 atoms): 38 to 116 s each on 16 vCPUs (AMD EPYC, Intel Xeon).", "r²SCAN+rVV10 single point of a crystal (14 atoms): 4 s on 16 vCPUs (Intel Xeon).", "HSE06 single point of a crystal (14 atoms): 9 s on 16 vCPUs (AMD EPYC).", "r²SCAN+rVV10 single point of a joined cell (88 atoms): 185 s on 16 vCPUs (Intel Xeon)."]}